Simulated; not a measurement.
{"formula": "PbI2", "space_group": "P6_3mc", "property": "one free layer's structure and bands, and the energy to peel it off the crystal", "method": {"name": "r²SCAN+rVV10, with HSE06 for the gap that is marked so", "program": "dft", "known_error": "In our tests its exfoliation energies lay within the wide scatter of measurements for three crystals and 35% under the one measurement for a fourth, the gaps of 11 monolayers were on average a fifth narrower than tunnelling spectra give on a substrate (which itself narrows them), and the ionisation energies of three dichalcogenides were within 0.15 eV of the usual values on a substrate, so that with the narrow gaps their affinities came out 0.4 to 0.6 eV too large, while wide-gap BN's ionisation energy was 1.5 eV too small. Those tests were all without HSE06."}, "notes": ["The layer's other figures leave out spin–orbit coupling.", "The shortest contact between the crystal's layers is I–I.", "The layer was relaxed with about 14 Å of vacuum between its images, keeping its symmetry, and wasn't tested for distortions or unstable vibrations. Its cell is converged to about 0.3% by its stress, with any steps made between relaxations in fixed cells.", "The space group and the ground state are the bulk crystal's, as are the sizes of the errors in the later notes, though their warnings about the method hold for the layer too.", "The remaining notes are on the crystal's structure and ground state.", "Without spin–orbit coupling, the gap in r²SCAN+rVV10 of a halide of Tl or Pb is typically about 10% too narrow.", "With spin–orbit coupling a gap in r²SCAN+rVV10 is usually too narrow, so it needn't be nearer the real one than the gap without."], "caution": "Some of these results are doubtful; see the notes after them.", "values": {"exfoliation_energy_meV_per_Å2": 11.3, "exfoliation_energy_meV_per_atom": 68, "layer_band_gap_eV": 2.95, "layer_gap_is_direct": false, "layer_least_direct_gap_eV": 3.3, "layer_valence_top_at": "a point 0.3 of the way from Γ to K", "layer_conduction_bottom_at": "Γ", "layer_band_gap_hse06_eV": 3.3, "layer_band_gap_with_spin_orbit_eV": 2.12, "layer_ionisation_energy_eV": 6.62, "layer_electron_affinity_eV": 3.67, "layer_magnetic_order": "none", "layer_thickness_between_outermost_nuclei_Å": 3.77, "layer_strain_when_freed_percent": 0.0, "layer_spacing_in_the_crystal_Å": 7.07, "shortest_contact_between_layers_Å": 4.23}, "structure": {"free_layer": {"layer_group_in_its_standard_setting": "p-3m1", "cell": {"a": 4.559, "b": 4.559, "gamma": 120.0}, "columns": ["element", "x", "y", "height_Å"], "atoms": [["Pb", 0.0, 0.0, 0.0], ["I", 0.6667, 0.3333, -1.887], ["I", 0.3333, 0.6667, 1.887]], "relaxed_in": "r²SCAN+rVV10"}, "bulk_crystal": {"cell": {"a": 4.559, "c": 14.138}, "sites": [["Pb", "2b", "1/3", "2/3", 0], ["I", "2a", 0, 0, 0.1331], ["I", "2b", "1/3", "2/3", 0.3669]], "relaxed_in": "r²SCAN+rVV10", "starting_structure": "a measured one from the Crystallography Open Database"}}, "ground_state": {"method": "r²SCAN+rVV10", "program": "dft", "energy_above_hull_meV_per_atom": 0, "magnetic_order": "none"}, "notes_on_the_results": {"notes": ["Where the edges lie is less sure than the gap, since other valleys may come close.", "In HSE06, by the DFT code, at the same positions and without spin–orbit coupling, the layer's gap is 3.30 eV, indirect by 0.35 eV. The crystal's gap in HSE06 is 2.94 eV.", "In the DFT code's r²SCAN+rVV10, the layer's gap is 2.12 eV with spin–orbit coupling and 2.95 eV without."]}, "run_times": {"this_property": ["r²SCAN+rVV10 single point, 5 runs: from 6 s (3 atoms, 25 k-points, cell with vacuum) to 12 s (6 atoms, 50 k-points) on 4 vCPUs (AMD EPYC), summing to 38 s.", "r²SCAN+rVV10 relaxation in a fixed cell, 2 runs (3 atoms, 25 k-points, cell with vacuum): 7 s (3 steps) and 9 s (4 steps) on 4 vCPUs (AMD EPYC).", "r²SCAN+rVV10 single point with band energies, 10 runs (3 atoms, 25 k-points, cell with vacuum): from 6 s (bands at 12 k-points) to 13 s (bands at 50 k-points) on 4 vCPUs (AMD EPYC), summing to 94 s.", "HSE06 single point with band energies, 2 runs: 14 s (6 atoms, 50 k-points, bands at 1 k-point) and 16 s (3 atoms, 36 k-points, bands at 3 k-points, cell with vacuum) on 16 vCPUs (AMD EPYC).", "r²SCAN+rVV10+SOC single point with band energies (3 atoms, 36 k-points, bands at 12 k-points, cell with vacuum): 15 s on 4 vCPUs (AMD EPYC).", "r²SCAN+rVV10+SOC single point with band energies (3 atoms, 36 k-points, with a search for the band edges over many further k-points, cell with vacuum): 6 s on 16 vCPUs (AMD EPYC).", "Together these used 20 vCPU-minutes."]}}